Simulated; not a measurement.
{"material": "amorphous SiO₂/largely crystalline HfO₂ with an oxide layer of 75% Ga and 25% Sn", "family": "dipole layers between amorphous silica and largely crystalline hafnia", "design": {"dopant": "Ga", "codopant": "Sn", "share": 25}, "added_cations_1e14_per_cm2": {"Ga": 5.44, "Sn": 1.81}, "method": "Learned potentials made this structure. NEP89 quenched the two films, and PET-MAD relaxed them, and then, with every mass set to 25 u, melted the middle of the stack at 5000 K, held it at 3200 K for 4.5 ps, cooled it to 1400 K in 9 ps and then to 100 K, and relaxed it. r²SCAN at 500 eV (PAW, Γ point, dipole correction) then relaxed it for up to 12 steps, towards 0.12 eV/Å. Atoms tagged 0 stayed where the potentials put them, and those tagged 2 moved as one body. The undoped stacks' and crystalline oxides' values were calculated beforehand in the DFT code, with the same PAW files. A threshold shift is the vacuum step of a blank, which is the same stack with a layer of HfO₂, less this stack's.", "check_against_measurements": "This method missed its check: for six elements, differences between mean shifts were 0.32 V off, where 0.25 was allowed and predicting no change gives 0.44. That supports a large change's direction, and not its size. The other quantities are unchecked. No measured shift was compared for Ga. No measured shift was compared for Sn.", "limits": "There is no silicon channel, gate metal or fixed charge, and the layer was put at the interface by hand. The potentials have no explicit long-range electrostatics. PET-MAD's energies favour large dipoles more than r²SCAN's do, so it probably exaggerates differences between layers. The slab's free faces can set its gap. The melt's height is fixed by an assumed volume for each oxide, which the added thickness mostly repeats.", "note": "This is one small glass. Its step scatters from glass to glass by 0.6 to 1.2 V, depending on the layer, so only the mean of many is a prediction. A state's shares are as the DFT code divides it among the atoms, and another division would give other shares.", "zero_of_the_shifts": "The blank only adds HfO₂ to HfO₂, which should shift nothing, yet its vacuum step lies 0.26 ± 0.05 V from that of the stack with no layer, for an unknown cause. So the zero of these shifts is unsure by about that much, and those from the blank were mostly more negative than the measured ones.", "threshold_shift_of_all_cells_V": {"mean": 0.078, "standard_error": 0.067, "cells": 119, "mean_from_the_stack_with_no_layer": 0.344}, "r2SCAN": {"vacuum_step_hafnia_less_silica_eV": -1.54, "slab_gap_eV": 3.66, "highest_filled_state_shares": {"Si": 0.0, "O": 0.94, "Hf": 0.01, "Ga": 0.05, "Sn": 0.0}, "lowest_empty_state_shares": {"Si": 0.05, "O": 0.58, "Hf": 0.06, "Ga": 0.11, "Sn": 0.2}, "threshold_shift_V": -0.434, "largest_force_left_eV_per_angstrom": 0.066, "dopants": {"Ga": {"effective_coordination_number": 3.72, "oxygen_bond_angstrom": 1.829, "share_of_its_oxygens_on_Si": 0.41, "share_of_its_oxygens_on_Hf": 0.53}, "Sn": {"effective_coordination_number": 5.29, "oxygen_bond_angstrom": 2.031, "share_of_its_oxygens_on_Si": 0.36, "share_of_its_oxygens_on_Hf": 0.64}}, "Si_O_Si_bridges": 42, "oxygens_on_one_Si": 12, "O_O_bonds": 0}, "structure_from_the_learned_potentials": {"cell_angstrom": [10.5, 10.5, 29.0], "elements": "Si Si O O O Si O Si Si O O Si O O Si O O O O O O Si O O Si Si Si Si O O O Si O O O O Si O Si O O O O O Si O O O Si O O Si O Si O O Si O O O Si O Si O O O O O Si O Si O O O O Hf O Hf O Hf O O Hf O Hf Hf O O Hf O O O Hf O Hf O Hf O O O Hf O Hf O Hf Hf O Hf O O O O O O O O O O O O Hf O O O O Hf Hf O O Hf O O O Hf Hf Hf O Hf O O Hf O O O Ga O O O Ga Sn O O O O Sn Ga Ga O O Ga O O O O Ga", "tags": "011011000100011110110110101111011001110111111100100100111010000011000100212111112222122221121212211111221112212111212121221212121222212221112211111111111111111111111", "positions_angstrom": [[5.265, 9.789, 6.393], [7.576, 5.76, 9.505], [0.403, 7.234, 17.262], [4.364, 3.748, 6.798], [8.636, 5.125, 10.58], [10.413, 7.467, 15.673], [2.082, 4.79, 7.448], [4.171, 7.804, 8.406], [0.012, 1.104, 7.12], [2.904, 9.459, 12.038], [4.382, 6.175, 8.126], [0.307, 8.926, 6.128], [2.952, 1.602, 7.603], [10.447, 9.336, 12.43], [9.261, 9.192, 11.279], [9.675, 0.931, 13.867], [7.787, 4.229, 13.454], [5.263, 8.869, 7.77], [7.688, 2.115, 9.631], [9.097, 0.192, 10.712], [6.665, 4.502, 8.918], [3.723, 8.151, 11.569], [1.795, 2.927, 9.347], [0.81, 10.486, 6.232], [0.455, 0.167, 13.276], [8.231, 9.89, 6.365], [2.553, 7.056, 14.116], [6.661, 7.614, 11.917], [2.138, 5.52, 14.392], [2.904, 7.061, 12.472], [0.596, 0.721, 8.618], [6.927, 3.178, 12.614], [9.836, 2.755, 10.931], [3.448, 6.298, 5.757], [4.139, 8.991, 5.467], [6.579, 6.823, 13.303], [2.811, 0.473, 11.594], [7.365, 4.536, 18.042], [2.056, 1.378, 8.936], [9.254, 8.664, 16.023], [9.477, 8.256, 9.955], [1.302, 0.321, 14.732], [6.734, 6.784, 10.478], [6.16, 5.915, 15.974], [10.043, 4.319, 10.522], [3.471, 3.942, 11.993], [1.498, 8.148, 5.337], [10.365, 4.466, 8.925], [8.623, 1.693, 10.884], [6.758, 9.815, 5.706], [2.825, 8.132, 7.548], [6.41, 3.103, 9.653], [8.307, 6.558, 8.218], [2.994, 7.885, 5.94], [3.746, 7.928, 9.961], [2.833, 0.496, 9.992], [4.106, 2.725, 12.843], [8.932, 0.849, 6.757], [1.228, 7.881, 14.772], [9.318, 9.075, 5.439], [3.603, 5.219, 7.018], [0.397, 2.699, 7.009], [4.455, 2.186, 7.404], [5.073, 0.924, 6.567], [6.13, 3.538, 11.222], [0.585, 4.915, 11.6], [5.297, 2.321, 8.803], [10.45, 8.149, 7.547], [1.056, 3.74, 8.118], [5.271, 8.458, 11.893], [9.045, 8.014, 8.376], [8.076, 9.159, 7.798], [2.101, 5.566, 23.603], [6.103, 8.635, 16.033], [9.096, 5.566, 23.6], [9.168, 8.447, 18.254], [9.33, 6.931, 19.596], [2.162, 8.474, 18.287], [7.415, 7.364, 18.099], [7.323, 0.578, 19.543], [9.09, 2.756, 23.659], [2.095, 0.315, 23.609], [0.348, 1.607, 23.237], [0.351, 0.354, 21.654], [5.524, 3.124, 18.412], [9.103, 9.445, 22.14], [9.101, 0.317, 23.611], [0.347, 3.08, 21.851], [3.848, 6.856, 23.235], [1.889, 1.684, 19.447], [5.582, 6.962, 19.697], [5.598, 8.005, 23.662], [7.364, 5.928, 19.535], [5.594, 0.315, 23.596], [10.274, 1.912, 15.519], [7.356, 0.348, 21.653], [2.099, 4.193, 22.132], [9.078, 4.449, 19.991], [2.139, 4.436, 20.005], [3.782, 9.717, 17.987], [8.985, 3.13, 18.333], [5.545, 1.671, 19.881], [9.094, 4.191, 22.134], [7.334, 5.602, 21.653], [0.388, 5.62, 19.556], [3.817, 0.552, 19.498], [9.997, 1.535, 17.501], [5.591, 4.195, 22.136], [2.101, 2.758, 23.66], [7.573, 9.847, 17.884], [2.098, 8.008, 23.661], [3.803, 4.476, 18.022], [2.14, 9.668, 19.994], [0.213, 3.477, 14.139], [7.353, 8.326, 21.85], [7.268, 2.032, 18.144], [5.594, 5.563, 23.614], [9.066, 9.662, 19.967], [3.836, 0.346, 21.648], [9.597, 6.271, 14.986], [5.599, 9.437, 22.132], [5.591, 2.756, 23.66], [0.383, 4.169, 18.099], [3.85, 8.322, 21.842], [0.436, 9.611, 18.1], [3.843, 1.606, 23.229], [3.84, 5.854, 19.491], [3.846, 3.07, 21.835], [5.594, 4.477, 19.978], [7.348, 6.855, 23.237], [0.351, 8.326, 21.84], [0.353, 5.603, 21.648], [7.341, 3.076, 21.841], [0.23, 0.553, 19.494], [0.351, 6.859, 23.231], [2.1, 9.444, 22.134], [3.853, 5.599, 21.651], [5.56, 8.37, 18.12], [5.774, 3.116, 16.299], [5.646, 9.659, 19.829], [7.344, 1.609, 23.231], [9.104, 8.006, 23.663], [3.904, 1.956, 18.006], [4.413, 0.578, 15.291], [7.04, 4.433, 16.133], [7.74, 1.843, 12.241], [5.611, 2.778, 13.564], [2.977, 2.698, 14.029], [2.814, 1.305, 15.295], [2.218, 3.199, 18.133], [8.797, 3.562, 15.987], [1.414, 1.022, 12.225], [4.101, 1.314, 12.068], [1.958, 6.95, 19.587], [1.762, 4.2, 13.025], [5.658, 7.21, 14.848], [9.296, 4.618, 14.413], [3.842, 7.253, 17.934], [1.69, 2.333, 16.352], [7.606, 9.663, 15.96], [9.111, 1.749, 19.868], [3.867, 7.574, 14.842], [7.919, 8.65, 11.987], [7.507, 0.825, 15.319], [5.877, 1.581, 15.329]]}, "structure_after_r2SCAN": {"cell_angstrom": [10.5, 10.5, 29.0], "elements": "Si Si O O O Si O Si Si O O Si O O Si O O O O O O Si O O Si Si Si Si O O O Si O O O O Si O Si O O O O O Si O O O Si O O Si O Si O O Si O O O Si O Si O O O O O Si O Si O O O O Hf O Hf O Hf O O Hf O Hf Hf O O Hf O O O Hf O Hf O Hf O O O Hf O Hf O Hf Hf O Hf O O O O O O O O O O O O Hf O O O O Hf Hf O O Hf O O O Hf Hf Hf O Hf O O Hf O O O Ga O O O Ga Sn O O O O Sn Ga Ga O O Ga O O O O Ga", "tags": "011011000100011110110110101111011001110111111100100100111010000011000100212111112222122221121212211111221112212111212121221212121222212221112211111111111111111111111", "positions_angstrom": [[5.265, 9.789, 6.393], [7.594, 5.745, 9.485], [0.458, 6.712, 17.058], [4.364, 3.748, 6.798], [8.633, 5.091, 10.575], [10.49, 7.068, 15.494], [2.082, 4.79, 7.448], [4.171, 7.804, 8.406], [0.012, 1.104, 7.12], [2.907, 9.323, 12.009], [4.382, 6.175, 8.126], [0.307, 8.926, 6.128], [2.952, 1.602, 7.603], [10.508, 9.131, 12.287], [9.252, 9.101, 11.233], [9.723, 0.693, 13.7], [7.767, 3.959, 13.513], [5.263, 8.869, 7.77], [7.715, 2.07, 9.55], [9.138, 0.099, 10.636], [6.665, 4.502, 8.918], [3.748, 8.021, 11.567], [1.8, 2.923, 9.356], [0.81, 10.486, 6.232], [0.514, -0.046, 13.106], [8.231, 9.89, 6.365], [2.616, 6.767, 14.012], [6.691, 7.519, 11.889], [2.218, 5.231, 14.276], [2.928, 6.88, 12.379], [0.596, 0.721, 8.618], [6.935, 2.981, 12.562], [9.829, 2.692, 10.877], [3.448, 6.298, 5.757], [4.139, 8.991, 5.467], [6.698, 6.6, 13.192], [2.841, 0.311, 11.482], [7.41, 3.991, 17.835], [2.056, 1.378, 8.936], [9.325, 8.22, 15.863], [9.467, 8.157, 9.939], [1.365, 0.002, 14.534], [6.738, 6.777, 10.418], [6.117, 5.387, 15.768], [10.032, 4.27, 10.508], [3.522, 3.739, 11.913], [1.498, 8.148, 5.337], [10.365, 4.466, 8.925], [8.647, 1.598, 10.791], [6.758, 9.815, 5.706], [2.825, 8.132, 7.548], [6.449, 3.077, 9.612], [8.307, 6.558, 8.218], [2.994, 7.885, 5.94], [3.79, 7.907, 9.957], [2.836, 0.382, 9.888], [4.149, 2.501, 12.738], [8.932, 0.849, 6.757], [1.3, 7.582, 14.657], [9.318, 9.075, 5.439], [3.603, 5.219, 7.018], [0.397, 2.699, 7.009], [4.455, 2.186, 7.404], [5.073, 0.924, 6.567], [6.181, 3.448, 11.193], [0.587, 4.797, 11.605], [5.297, 2.321, 8.803], [10.45, 8.149, 7.547], [1.056, 3.74, 8.118], [5.277, 8.314, 11.966], [9.045, 8.014, 8.376], [8.076, 9.159, 7.798], [2.172, 4.929, 23.403], [6.18, 8.144, 15.921], [9.168, 4.929, 23.4], [9.233, 7.88, 18.071], [9.406, 6.334, 19.389], [2.227, 7.881, 18.086], [7.484, 6.8, 17.929], [7.39, -0.0, 19.36], [9.161, 2.119, 23.459], [2.167, -0.322, 23.409], [0.419, 0.97, 23.037], [0.423, -0.283, 21.453], [5.585, 2.531, 18.222], [9.174, 8.808, 21.94], [9.173, -0.32, 23.411], [0.418, 2.443, 21.651], [3.92, 6.218, 23.035], [1.96, 1.074, 19.272], [5.653, 6.358, 19.517], [5.669, 7.368, 23.462], [7.437, 5.346, 19.347], [5.665, -0.322, 23.396], [10.381, 1.544, 15.382], [7.428, -0.289, 21.453], [2.171, 3.556, 21.932], [9.126, 3.853, 19.8], [2.21, 3.815, 19.815], [3.84, 9.133, 17.772], [9.024, 2.568, 18.147], [5.604, 1.066, 19.682], [9.165, 3.554, 21.933], [7.406, 4.965, 21.453], [0.444, 5.031, 19.378], [3.884, -0.062, 19.296], [10.077, 1.008, 17.306], [5.663, 3.558, 21.936], [2.172, 2.121, 23.46], [7.689, 9.313, 17.711], [2.17, 7.371, 23.461], [3.875, 3.899, 17.839], [2.238, 9.039, 19.8], [0.309, 3.145, 14.016], [7.424, 7.689, 21.65], [7.333, 1.459, 17.964], [5.665, 4.926, 23.414], [9.143, 9.062, 19.786], [3.908, -0.291, 21.448], [9.695, 5.907, 14.747], [5.671, 8.8, 21.932], [5.662, 2.119, 23.46], [0.445, 3.593, 17.93], [3.921, 7.685, 21.642], [0.511, 9.051, 17.927], [3.915, 0.969, 23.029], [3.916, 5.264, 19.302], [3.917, 2.433, 21.634], [5.667, 3.868, 19.787], [7.419, 6.218, 23.037], [0.423, 7.689, 21.64], [0.424, 4.966, 21.448], [7.412, 2.439, 21.641], [0.286, -0.023, 19.309], [0.423, 6.222, 23.031], [2.172, 8.807, 21.934], [3.924, 4.962, 21.451], [5.616, 7.777, 17.941], [5.858, 2.568, 16.125], [5.717, 9.054, 19.631], [7.415, 0.972, 23.031], [9.175, 7.369, 23.463], [3.955, 1.371, 17.822], [4.446, 0.129, 14.968], [7.065, 3.939, 15.919], [7.76, 1.675, 12.144], [5.635, 2.504, 13.466], [3.027, 2.414, 13.914], [2.899, 0.943, 15.096], [2.291, 2.634, 18.008], [8.88, 3.111, 15.849], [1.436, 0.883, 12.081], [4.159, 1.125, 11.912], [2.014, 6.331, 19.366], [1.796, 3.934, 12.917], [5.706, 6.772, 14.718], [9.379, 4.231, 14.321], [3.912, 6.662, 17.767], [1.785, 1.916, 16.196], [7.675, 9.18, 15.803], [9.174, 1.165, 19.677], [3.938, 7.227, 14.752], [7.903, 8.609, 11.965], [7.538, 0.298, 15.085], [5.935, 1.074, 15.092]]}, "run_times": ["melt and quench of 2 cells with the learned potential PET-MAD, 64 runs (165 atoms): 4,170 to 7,216 s each on 4 vCPUs (AMD EPYC).", "r²SCAN relaxation, 128 runs (165 atoms): 129 to 1,462 s each on 16 vCPUs (AMD EPYC, Intel Xeon).", "HSE06 single point, 4 runs (165 atoms): 573 to 1,313 s each on 16 vCPUs (AMD EPYC, Intel Xeon)."]}